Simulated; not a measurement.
{"formula": "Ba2Sr3CaMg2Si4O16", "space_group": "P3m1", "property": "dielectric response", "method": {"name": "r²SCAN perturbation theory, at 0 K", "program": "dft", "known_error": "In our tests against measurements, in r²SCAN, electronic permittivities of main-group and closed-shell compounds were typically 4% too high (65 crystals)."}, "notes": ["But for a few atoms, the crystal's cell is nearly 2 copies of a smaller one. The smaller cell's bands and phonon branches are folded into this one's zone, so a gap may be direct, or a state or mode lie at Γ, only by that folding.", "The indices and the reflectance, at normal incidence, hold well below the gap and above the vibrations, and the polarisability is by Clausius and Mossotti's relation. A single permittivity is a mean over directions, and the single index and the reflectance follow from the mean electronic permittivity. The principal indices are listed lowest first, and the birefringence is their spread.", "Tensors have x along a and y in the plane of a and b, and a Born tensor is that of the atom at its site's listed position, with a row for each direction of the field. An element's sites are numbered in the structure's order.", "The listed frequencies are harmonic, at Γ and transverse, with each degenerate set given once, and a negative one is imaginary. Stability away from Γ wasn't calculated.", "The remaining notes are on the crystal's structure and ground state.", "The gap in r²SCAN is typically 20 to 30% too narrow, by our tests."], "structure": {"cell": {"a": 5.48, "c": 13.924}, "sites": [["Ba", "1a", 0, 0, 0], ["Ba", "1a", 0, 0, 0.4973], ["Sr", "1b", "1/3", "2/3", 0.1703], ["Sr", "1b", "1/3", "2/3", 0.6682], ["Sr", "1c", "2/3", "1/3", 0.8289], ["Ca", "1c", "2/3", "1/3", 0.3314], ["Mg", "1a", 0, 0, 0.2506], ["Mg", "1a", 0, 0, 0.7471], ["Si", "1b", "1/3", "2/3", 0.3853], ["Si", "1b", "1/3", "2/3", 0.8843], ["Si", "1c", "2/3", "1/3", 0.1157], ["Si", "1c", "2/3", "1/3", 0.6093], ["O", "1b", "1/3", "2/3", 0.5], ["O", "1b", "1/3", "2/3", 0.9991], ["O", "1c", "2/3", "1/3", 0.0006], ["O", "1c", "2/3", "1/3", 0.4935], ["O", "3d", 0.175, 0.825, 0.3382], ["O", "3d", 0.1748, 0.8252, 0.8369], ["O", "3d", 0.8248, 0.1752, 0.163], ["O", "3d", 0.8248, 0.1752, 0.6573]], "relaxed_in": "r²SCAN", "starting_structure": "a calculated one from the Materials Project"}, "values": {"static_permittivity": null, "electronic_permittivity": 3.15, "ionic_permittivity": null, "refractive_index": 1.78, "principal_refractive_indices": [1.761, 1.761, 1.803], "birefringence": 0.041, "reflectance_below_the_gap": 0.078, "electronic_polarisability_Å3_per_formula_unit": 36.1, "static_permittivity_tensor": null, "electronic_permittivity_tensor": [[3.1, 0, 0], [0, 3.1, 0], [0, 0, 3.25]], "born_charges_e": [{"site": "Ba1", "mean": 2.71, "tensor": [[2.65, 0, 0], [0, 2.65, 0], [0, 0, 2.82]]}, {"site": "Ba2", "mean": 2.7, "tensor": [[2.64, 0, 0], [0, 2.64, 0], [0, 0, 2.81]]}, {"site": "Sr1", "mean": 2.54, "tensor": [[2.43, 0, 0], [0, 2.43, 0], [0, 0, 2.76]]}, {"site": "Sr2", "mean": 2.54, "tensor": [[2.42, 0, 0], [0, 2.42, 0], [0, 0, 2.78]]}, {"site": "Sr3", "mean": 2.55, "tensor": [[2.45, 0, 0], [0, 2.45, 0], [0, 0, 2.76]]}, {"site": "Ca", "mean": 2.55, "tensor": [[2.43, 0, 0], [0, 2.43, 0], [0, 0, 2.8]]}, {"site": "Mg1", "mean": 2.23, "tensor": [[2.2, 0, 0], [0, 2.2, 0], [0, 0, 2.29]]}, {"site": "Mg2", "mean": 2.25, "tensor": [[2.22, 0, 0], [0, 2.22, 0], [0, 0, 2.31]]}, {"site": "Si1", "mean": 2.88, "tensor": [[2.78, 0, 0], [0, 2.78, 0], [0, 0, 3.07]]}, {"site": "Si2", "mean": 2.88, "tensor": [[2.79, 0, 0], [0, 2.79, 0], [0, 0, 3.08]]}, {"site": "Si3", "mean": 2.87, "tensor": [[2.79, 0, 0], [0, 2.79, 0], [0, 0, 3.02]]}, {"site": "Si4", "mean": 2.91, "tensor": [[2.82, 0, 0], [0, 2.82, 0], [0, 0, 3.11]]}, {"site": "O1", "mean": -1.93, "tensor": [[-1.56, 0, 0], [0, -1.56, 0], [0, 0, -2.69]]}, {"site": "O2", "mean": -1.93, "tensor": [[-1.56, 0, 0], [0, -1.56, 0], [0, 0, -2.67]]}, {"site": "O3", "mean": -1.93, "tensor": [[-1.56, 0, 0], [0, -1.56, 0], [0, 0, -2.68]]}, {"site": "O4", "mean": -1.94, "tensor": [[-1.56, 0, 0], [0, -1.56, 0], [0, 0, -2.71]]}, {"site": "O5", "mean": -1.99, "tensor": [[-2.2, 0.31, -0.15], [0.31, -1.84, 0.09], [-0.16, 0.09, -1.93]]}, {"site": "O6", "mean": -1.99, "tensor": [[-2.19, 0.27, -0.17], [0.27, -1.88, 0.1], [-0.17, 0.1, -1.91]]}, {"site": "O7", "mean": -1.99, "tensor": [[-2.19, 0.27, -0.18], [0.27, -1.88, 0.1], [-0.19, 0.11, -1.88]]}, {"site": "O8", "mean": -1.99, "tensor": [[-2.19, 0.27, -0.17], [0.27, -1.88, 0.1], [-0.17, 0.1, -1.9]]}], "infrared_active_frequencies_cm-1": [32, 59, 79, 83, 113, 121, 133, 134, 145, 147, 149, 159, 161, 174, 185, 199, 208, 218, 221, 236, 296, 321, 335, 343, 367, 369, 370, 382, 388, 408, 498, 505, 508, 511, 515, 528, 556, 571, 865, 875, 879, 884, 887, 890, 898, 903, 985, 1013, 1019, 1082], "permittivity_that_each_adds": null, "other_optical_frequencies_cm-1": [-136, 95, 153, 171], "highest_polar_longitudinal_frequency_cm-1": 1083}, "ground_state": {"method": "r²SCAN", "program": "dft", "energy_above_hull_meV_per_atom": 7, "magnetic_order": "none"}, "notes_on_the_results": {"notes": ["The static permittivity is too unsure to count as a result. A vibration at Γ is imaginary, at 136i cm⁻¹, so in r²SCAN the crystal would distort, unless zero-point motion or heat holds it. The ions' response holds only at a minimum. Moving the atoms along the vibration at 136i cm⁻¹ would lower the space group to P3. As calculated, the static permittivity would be 35.2 in the plane of a and b and 9.85 along c, with a mean of 26.7.", "The lowest optical vibration's kinetic energy is 100% O, and the highest one's 58% O and 42% Si.", "By site, the lowest vibration's kinetic energy is 90% O5."]}, "run_times": {"this_property": ["r²SCAN DFPT Γ-point phonons, permittivity and Born charges with their ground state (28 atoms, 36 k-points, further k-points of its own for the field's response): 1.8 min on 16 vCPUs (Intel Xeon)."]}}